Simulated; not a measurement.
{"formula": "BaAs2O6", "space_group": "C2/c", "property": "point defect", "of": {"defect": "As vacancy", "site": ["As", "4e", 0, 0.6878, 0.25]}, "method": {"name": "HSE06 supercell at one k-point, with the atoms held where r²SCAN left them after a search in PBEsol, and corrected for its size", "program": "VASP 6.6.1, with our DFT code for the band gap and the permittivities, and pydefect 0.10.1 for the correction", "known_error": "This sort of defect wasn't checked systematically, but donors' levels deeper than 0.1 eV were 0.3 eV from measured ones on average, and anion vacancies' 0.5 eV."}, "notes": ["Only the nearest neighbours are listed, so longer bonds may be left out.", "The remaining notes are on the crystal's structure and ground state.", "A real form can lie above another if it is made at high pressure or temperature. DFT can also misrank two forms, as r²SCAN puts rutile above anatase, and hcp Co above bcc.", "The gap in r²SCAN is typically 20 to 30% too narrow, by our tests."], "caution": "Some of these results are doubtful; see the notes after them.", "structure": {"cell": {"a": 7.358, "b": 17.848, "c": 4.991, "beta": 128.47}, "sites": [["Ba", "4e", 0, 0.1442, 0.25], ["As", "4e", 0, 0.5344, 0.25], ["As", "4e", 0, 0.6878, 0.25], ["O", "8f", 0.1443, 0.2678, 0.6459], ["O", "8f", 0.1776, 0.4695, 0.6059], ["O", "8f", 0.1834, 0.3844, 0.0374]], "relaxed_in": "r²SCAN", "starting_structure": "a calculated one from the Materials Project"}, "values": {"host_band_gap_eV": 5.0, "stable_charges": null, "transition_levels": [{"charges": "+1/0", "above_valence_band_eV": 2.14, "below_conduction_band_eV": 2.86}, {"charges": "0/-1", "above_valence_band_eV": 2.74, "below_conduction_band_eV": 2.26}, {"charges": "-1/-2", "above_valence_band_eV": 2.91, "below_conduction_band_eV": 2.09}, {"charges": "-2/-5", "above_valence_band_eV": null, "below_conduction_band_eV": null}]}, "ground_state": {"method": "r²SCAN", "program": "our DFT code", "energy_above_hull_meV_per_atom": 10, "magnetic_order": "none"}, "notes_on_the_results": {"notes": ["Charges from +1 to −5 were calculated, in a supercell of 72 atoms whose images lie 9.8 Å apart. There, at one mean-value k-point, away from Γ, VASP relaxed 61 defect structures with PBEsol, and then, with r²SCAN, the best at each charge that the defect held. A relaxation stops, often at its first step in the second functional, once it is predicted to gain under 4 meV more in the first or 8 meV in the second, and that gain is counted. One that runs out of steps may have up to 50 meV left. The size correction (after Kumagai and Oba) uses a static permittivity of 9.1 to 10.0 by axis. Of two sites it is on the one that is lowest at a charge of −5, by 1.08 eV in PBEsol. Its other charges were started only there, and on another site its levels may differ.", "VASP then ran HSE06 on seven of the defect's structures and on the perfect cell, with the atoms held. Those are the states that were stable in r²SCAN or might become so, and the hybrid hasn't tested any other charge. The valence-band top is the perfect cell's highest level, moved by r²SCAN's step from its k-point to the true top, and the gap of 5.0 eV is HSE06's by our DFT code.", "The study in r²SCAN has these doubts. The closed shell at a charge of −3 came out unstable beside a stable open one, from whose structure it wasn't started. So a lower form or spin of it may have been missed, and its energy and levels aren't settled. The hybrid ran only on its structures, so a level beside a charge of −3 isn't settled here either.", "A hybrid can put a charge's structures and spins in another order than r²SCAN does, and tends to favour bonds between anions. So any other one that r²SCAN had relaxed was to be repeated too, if by r²SCAN's differences of energy it would come within 0.2 eV of being stable in HSE06, or within 0.8 eV where it has more such bonds than r²SCAN's choice. That added one run, at a charge of −1. For the charge of −1, a state with one more such bond and no unpaired electron lies 0.07 eV below the first one that HSE06 ran, and takes its place. r²SCAN had put it 0.11 eV above its own choice.", "As the Fermi level rises through the gap, the defect's charge seems to go from +1 to 0, then −1, then −2, then −5. (+1/0) lies 2.14 eV above the valence-band top and 2.86 eV below the conduction-band bottom. (0/−1) lies 2.74 eV above the valence-band top and 2.26 eV below the conduction-band bottom. (−1/−2) lies 2.91 eV above the valence-band top and 2.09 eV below the conduction-band bottom. (−2/−5) isn't settled, and came out 3.42 eV above the valence-band top and 1.58 eV below the conduction-band bottom. It takes more than one electron at once (negative U), and there the charge −3 lies 0.47 eV higher and −4 lies 0.08 eV higher.", "At a charge of −5, its 4 nearest O (at first 1.65 to 1.77 Å away) move by 0.2 to 0.6 Å outwards. At a charge of −2, with one unpaired electron and 96% of the atoms' spin on two O, one O atom nearby moves 1.8 Å, and then has 1 O at 1.33 Å, while one other O atom moves 0.9 Å. At a charge of −1, one O atom nearby moves 1.7 Å, into the empty site, and then has 2 O at 1.42 to 1.46 Å. At a charge of 0, with one unpaired electron and 91% of the atoms' spin on two O, one O atom nearby moves 1.7 Å, into the empty site, and then has 2 O at 1.31 to 1.46 Å. At a charge of +1, one O atom nearby moves 1.4 Å, into the empty site, and then has 2 O at 1.36 to 1.46 Å, while one other O atom moves 1.4 Å towards the site, and 4 atoms have between them formed 3 O–O bonds of 1.36 to 1.46 Å.", "At a charge of 0, HSE06 leaves a force of 1.6 eV/Å, net of any in the perfect cell, on an atom, so that state might gain up to some tenths of an eV by relaxing.", "At a charge of −1 at least one starting structure didn't settle, or rearranged the whole cell, and is left out. At a charge of −3 or above, the vacancy's holes can bond the anions around it in many ways. So further starting structures brought those anions together, or moved one towards the empty site. The most promising new structures, if any, were also relaxed in r²SCAN, and count where it finds them clearly lower. A still lower one isn't ruled out. At a charge of −5 the correction for the cell's size is 4.3 eV. It takes the charge as a point, and hasn't been tested here at so high a charge, so what rests on that state is less sure than usual.", "The charge −1 is stable by only 0.08 eV, which is within this method's error, so it may not be stable at all. HSE06 often makes so wide a gap too narrow, by a few tenths of an eV or, in the widest, by over 2 eV, so levels may lie further from one edge or both than is given, and one just inside the true gap may be missed.", "The remaining notes are on the crystal's structure and ground state.", "The crystal lies 10 meV per atom above another structure of this formula, one built by analogy with a form of SrAs₂O₆, in space group P6_3/mcm."]}, "run_times": {"this_property": ["Our DFT code, r²SCAN single point (18 atoms, 36 k-points): 9 s on 4 vCPUs (AMD EPYC).", "Our DFT code, HSE06 single point (18 atoms, 24 k-points): 38 s on 16 vCPUs (AMD EPYC).", "Our DFT code, r²SCAN single point with band energies (18 atoms, 72 k-points, bands at 4 k-points): 16 s on 4 vCPUs (AMD EPYC).", "Our DFT code, r²SCAN DFPT Γ-point phonons, permittivity and Born charges with their ground state (18 atoms, 36 k-points, further k-points of its own for the field's response): 40 s on 16 vCPUs (AMD EPYC).", "pydefect, finite-size charge corrections, 73 runs: 2 to 3 s each on 4 vCPUs, summing to 2.6 min.", "Its runs, timed or not, include those on the perfect crystal, and the semilocal search for the defect's structures."]}}